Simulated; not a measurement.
{"formula": "Nb2Ni2In", "space_group": "P4/mbm", "property": "optical response and colour of a metal", "method": {"name": "r²SCAN", "program": "dft", "known_error": "In our tests on 21 metals, its reflectance near 633 nm missed the measured one by 4 percentage points in the median, but by 19 to 28 in copper, TiN and AuAl₂, and in an earlier test by 38 in VN."}, "notes": ["The spectrum is that of independent particles, without local fields or spin–orbit coupling. The free electrons' damping isn't calculated, but taken as 0.1 eV. The transitions between bands are smeared by 0.1 eV, and their lifetimes, which would smooth peaks and dips, are left out.", "A reflectance is a flat surface's at normal incidence, and the colour is that of its mirror reflection in daylight. They and ε are means over polarisations. The film is free-standing and has that mean ε, and the sunlight is AM1.5G. The sphere is far smaller than the wavelength, and a value for a range is a mean over photon energy.", "The lowest plasmon is taken as the first energy at which ε₁ rises through zero with an ε₂ under 2, or under 5 if that zero is sharp. The strongest peak of energy loss can lie far higher. Over 8 eV ε₁ often grazes zero, so the plasmon can be many eV wide, and another zero could have counted. Its energy hasn't been tested against measurement."], "values": {"unscreened_plasma_energy_of_free_electrons_eV": 2.59, "least_unscreened_plasma_energy_over_polarisations_eV": 2.14, "polarisation_of_plasmon_and_onset": "along c", "lowest_plasmon_eV": 16.75, "interband_onset_eV": null, "reflectance_percent": {"450 nm": 59, "550 nm": 57, "633 nm": 57, "650 nm": 57}, "permittivity_at_633_nm": {"ε1": 6.0, "ε2": 29}, "interband_ε2": {"0.5 eV": 49, "0.75 eV": 44, "1 eV": 45, "1.25 eV": 37, "1.5 eV": 31, "2 eV": 29, "3 eV": 18, "5 eV": 9.9}, "colour_CIELAB": {"L*": 81, "a*": -1, "b*": 0, "C*": 2}, "sunlight_absorbed_by_an_opaque_piece_percent": 41, "daylight_through_a_10_nm_film_percent": 15, "width_of_hyperbolic_range_eV": 0.0, "absorption_of_a_small_sphere_in_water_um2_per_um3": {"400 to 700 nm": 11, "700 to 1350 nm": 3.8}, "mean_interband_ε2_from_800_to_2500_nm": 41}, "structure": {"cell": {"a": 6.909, "c": 3.235}, "sites": [["Nb", "4g", 0.1709, 0.6709, 0], ["Ni", "4h", 0.3769, 0.8769, 0.5], ["In", "2b", 0, 0, 0.5]], "relaxed_in": "r²SCAN", "starting_structure": "a calculated one from the Alexandria database"}, "ground_state": {"method": "r²SCAN", "program": "dft", "energy_above_hull_meV_per_atom": 79, "magnetic_order": "none"}, "notes_on_the_results": {"notes": ["The free electrons' plasma energy is 2.59 eV (2.1 across c and 3.3 along c). The plasmon is given for light polarised along c, where the crystal conducts best. That polarisation's ε₁ first rises through zero at 0.54 eV, but with an ε₂ of 57 that is too damped to count as a plasmon. The lowest zero that is sharp, or has little loss, is the plasmon at 16.75 eV.", "For light polarised along c, the ε₂ of the transitions between bands is already over 1 at 0.3 eV, the lowest energy that is looked at, so no onset is given. A clear window, in which it stays under 1 just above the plasmon, is looked for only where the plasmon lies under 5 eV.", "At 633 nm, depending on the polarisation, it reflects 59% across c and 53% along c, a contrast of 6 points.", "The absorption of a small sphere of it in water has no strong, clear peak between 0.5 and 5 eV, but rises to 53 μm² per μm³ by 5 eV. The sphere's plasmon needs ε₁ near −3.5 and a small ε₂.", "From 2.33 eV to 2.71 eV, ε₁ is negative for one polarisation and positive for another, and that is the widest of several such stretches. But to count as hyperbolic it has to be larger in size than ε₂ in both, and no such range is 0.05 eV wide. Within that stretch it comes nearest at 2.56 eV, where ε is −5.8 + 24i across c and 5.5 + 25i along c.", "The remaining notes are on the crystal's structure and ground state.", "The crystal lies 79 meV per atom above another structure of this formula, one built by analogy with a form of Zr₂Ni₂In, in space group P4_2/mnm."]}, "run_times": {"this_property": ["r²SCAN single point with independent-particle optics (10 atoms, 400 k-points, 200-point k-mesh for the optics, 166 bands, k·p interpolation between the k-points): 88 s on 4 vCPUs (AMD EPYC)."]}}